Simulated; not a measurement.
{"formula": "FeRh2Pt6", "space_group": "P4_2/mnm", "property": "Bader charges", "method": {"name": "r²SCAN, with Bader's analysis of the density", "program": "our DFT code", "known_error": "In our tests on over 100 crystals, our DFT code's and VASP's mean charges of an element differed by 0.01 e in the median, and by about 0.3 e at most, in perchlorates, where our DFT code's match a calculation with all the electrons."}, "notes": ["A Bader charge is not an oxidation state: in a salt it's usually smaller, and in an alloy it also counts how the atoms share the space.", "Our own script averages the atoms' charges, and gives any maximum of the density on a bond between two like atoms of a non-metal or metalloid to those atoms.", "Electrons between the atoms, as in an electride, count as an atom's unless the density has a maximum there.", "The values leave out spin–orbit coupling.", "The remaining notes are on the crystal's structure and ground state.", "r²SCAN puts the magnetic metals Cr, Fe and Co too low in energy beside many of their compounds, so one that has been made can seem unstable, most of all where that element is among its competing phases.", "r²SCAN can give a metal moments that are too large, or that the real one lacks, and can choose the wrong order."], "values": {"mean_charges_e": {"Fe": 1.0, "Rh": 0.14, "Pt": -0.22}, "mean_basin_volumes_Å3": {"Fe": 9.3, "Rh": 13.7, "Pt": 15.9}}, "structure": {"cell": {"a": 8.269, "c": 3.862}, "sites": [["Fe", "2a", 0, 0, 0], ["Rh", "4f", 0.3377, 0.3377, 0], ["Pt", "4g", 0.3389, 0.6611, 0], ["Pt", "8i", 0.0011, 0.3273, 0]], "relaxed_in": "r²SCAN", "starting_structure": "a calculated one from the Alexandria database"}, "ground_state": {"method": "r²SCAN", "program": "our DFT code", "energy_above_hull_meV_per_atom": 2, "magnetic_order": "ferromagnetic"}, "run_times": {"this_property": ["Our DFT code, r²SCAN single point with Bader charges (18 atoms, 448 k-points, spin-polarised): 62 s on 16 vCPUs (AMD EPYC)."]}}